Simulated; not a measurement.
{"formula": "Mg4Pt2InGa", "space_group": "P-6m2", "property": "relaxed structure and formation energy", "method": {"name": "r²SCAN", "program": "dft", "known_error": "On alloys and other crystals with few anions or none in our tests, it missed measured formation enthalpies by 0.05 eV per atom and volumes by 1.5% on average. Its competing phases and elements may have used any of our builds. Put on one zero, their energies agreed within 0.13 meV per atom in nine of ten, but about one magnetic run in fifty ended in another state."}, "notes": ["A learned potential took the relaxation's first steps, and DFT finished it. No distortion of lower symmetry was looked for, except any that an order of spins or orbitals brings, so the crystal may be unstable against one.", "The values with spin–orbit coupling rest on a further run, with no atom moved. All the others leave it out.", "The hull is built from a list of measured and predicted phases of these elements, in the same method. Most of those were relaxed by a learned potential and then loosely by DFT, which in a few left the potential's cell as it was.", "In our tests the cohesive energies of 22 transition metals missed by 0.4 eV per atom on average, and a compound carries its elements' errors in proportion.", "The states at the Fermi level are averaged over about 0.1 eV.", "A label such as Mg1 counts that element's sites, in the structure's order.", "Our list of phases has no other structure of this formula, so none was compared."], "values": {"formation_energy_eV_per_atom": -0.636, "energy_above_hull_meV_per_atom": 34, "cohesive_energy_eV_per_atom": 3.57, "band_gap_eV": 0.0, "states_at_fermi_level_per_eV_per_atom": 0.3, "unenhanced_sommerfeld_coefficient_mJ_per_K2_per_mol_of_atoms": 0.7, "density_g_per_cm3": 7.46, "volume_Å3_per_atom": 18.71, "magnetic_order": "none", "formation_energy_with_spin_orbit_eV_per_atom": -0.627, "band_gap_with_spin_orbit_eV": 0.0, "states_at_fermi_level_with_spin_orbit_per_eV_per_atom": 0.3, "dimensions_of_bonding": 3, "is_polar": false, "nearest_neighbours_Å": {"Pt–Ga": 2.6, "Pt–In": 2.6, "Mg–Pt": 2.79}, "neighbours": {"Mg1": "4 Pt (1 at 2.83 and 3 at 2.97 Å), 4 Mg (1 at 2.85 and 3 at 2.94 Å) and 3 Ga at 2.97 Å", "Mg2": "4 Pt (1 at 2.79 and 3 at 2.99 Å), 4 Mg (1 at 2.93 and 3 at 2.94 Å) and 3 In at 2.99 Å", "Pt1": "3 In at 2.60 Å and 8 Mg (2 at 2.83 and 6 at 2.99 Å)", "Pt2": "3 Ga at 2.60 Å and 8 Mg (2 at 2.79 and 6 at 2.97 Å)", "In": "3 Pt at 2.60 Å and 6 Mg at 2.99 Å", "Ga": "3 Pt at 2.60 Å and 6 Mg at 2.97 Å"}, "lowest_mixture_of_other_formulas": [{"formula": "Mg2PtGa", "space_group": "P6_3/mmc", "share_of_atoms": 0.5, "formation_energy_eV_per_atom": -0.709, "structure_is_from": "OQMD"}, {"formula": "Mg2PtIn", "space_group": "P3m1", "share_of_atoms": 0.5, "formation_energy_eV_per_atom": -0.631, "structure_is_from": "our own calculations"}], "energy_above_that_mixture_meV_per_atom": 34}, "structure": {"cell": {"a": 4.508, "c": 8.501}, "sites": [["Mg", "2g", 0, 0, 0.3324], ["Mg", "2h", "1/3", "2/3", 0.1723], ["Pt", "1a", 0, 0, 0], ["Pt", "1d", "1/3", "2/3", 0.5], ["In", "1e", "2/3", "1/3", 0], ["Ga", "1f", "2/3", "1/3", 0.5]], "relaxed_in": "r²SCAN", "before_relaxation": {"source": "a calculated one from the Open Quantum Materials Database", "space_group": "P-6m2", "cell": {"a": 4.552, "c": 8.498}, "sites": [["Mg", "2g", 0, 0, 0.3317], ["Mg", "2h", "1/3", "2/3", 0.1739], ["Pt", "1a", 0, 0, 0], ["Pt", "1d", "1/3", "2/3", 0.5], ["In", "1e", "2/3", "1/3", 0], ["Ga", "1f", "2/3", "1/3", 0.5]]}}, "notes_on_the_results": {"notes": ["The formation energy is relative to hcp Mg, fcc Pt, tetragonal In and α-Ga.", "No moments survive from a start with parallel spins."]}, "run_times": {"relaxation_and_ground_state": ["The learned potential PET-MAD, first guess at the structure, which DFT may not use (8 atoms): 12 s on 4 vCPUs (AMD EPYC).", "r²SCAN single point, 4 runs (8 atoms): from 6 s (256 k-points, light settings) to 17 s (726 k-points) on 4 vCPUs (AMD EPYC), summing to 46 s.", "r²SCAN relaxation (8 atoms, 320 k-points, 5 steps): 16 s on 4 vCPUs (AMD EPYC).", "r²SCAN single point with band energies (8 atoms, 405 k-points, bands at 147 k-points): 23 s on 4 vCPUs (AMD EPYC).", "r²SCAN single point with density of states (8 atoms, 196 k-points, 1,568-point k-mesh for the density of states): 18 s on 4 vCPUs (AMD EPYC).", "r²SCAN+SOC single point with density of states (8 atoms, 196 k-points, 1,568-point k-mesh for the density of states): 22 s on 16 vCPUs (AMD EPYC).", "Together these used 14 vCPU-minutes."]}}